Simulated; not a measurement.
{"material": "HfO2 with Al on 6.25% of the cation sites and compensating vacancies on 1.56% of the O sites, as a (001) film at -2% biaxial strain", "series": ["Fluorite oxides with 2 Al on cation sites and 1 anion vacancy, in a cell of 32 formula units, as a (001) film at -2% strain: the host changes", "HfO2 with 2 Al on cation sites and 1 anion vacancy, in a cell of 32 formula units, as a (001) film: the strain changes", "HfO2 with 2 X on cation sites and 1 anion vacancy, in a cell of 32 formula units, as a (001) film at -2% strain: the element X changes", "HfO2 with 2n Al on cation sites and n anion vacancies, in a cell of 32 formula units, as a (001) film at -2% strain: the number n changes"], "method": "Plane-wave PAW DFT in our DFT code, with static nuclei, in a neutral periodic cell of 32 formula units, Hf30Al2O63. Structures were searched with the learned potential PET-MAD, which also proposed the steps, and relaxed on r²SCAN+rVV10's forces at the k-point (¼, ¼, ¼). Values in r²SCAN, PBEsol and LDA are each relaxed again in that functional, on its own lattice, and HSE06's are single points on the r²SCAN+rVV10 structures. Energies, gaps and charges are taken on four k-points that include Γ, after a search for lower electronic states, which also tries spin in the main method, and in the others if the gap is narrow. A gap is between the last filled and the first empty level there, a defect's included. The smooth cutoff is centred at 570 eV, or 510 eV in HSE06. The film is a bulk cell with no surfaces, whose plane is held at this strain from the same composition's stress-free polar phase (positive is tensile). It can stretch and shear out of that plane. The polar phase's long axis is a, its polar and spacer layers alternate along b, and its polar axis is c. Space groups are those of the pure oxides. Each phase was tested for a plateau by relaxing its atoms further, towards 0.001 eV/Å, and then its cell if they moved, and any fall of over 0.5 meV per formula unit was kept. The cations are in one fixed quasi-random arrangement. Coordinations are Hoppe's effective ones, with their weighted bond lengths. PET-MAD tried each compensating vacancy or guest anion on each site in turn, separately in each stress-free phase. The search for the tetragonal phase leans against forms in which Hf and Zr lose their eighth bond, and of two searches for a sevenfold phase, one that keeps it whole is preferred to one that half collapses. Each rival phase is clamped to the same plane, in the lowest of the orientations that fit it best. The polar phase has the film's named orientation, and is listed again in its own lowest one, which is the fair match for its rivals. Lattices are in the first one's axes. The orientations that are tried follow the pure phase's shape and symmetry, so with dopants or vacancies an untried one can lie lower. The other methods keep the main one's orientations, which needn't be their lowest, as the functionals differ in how far they favour a denser one. A phase that wasn't found may last in an orientation that fits less well. Two cells' levels are lined up by the mean electrostatic potential at their O atoms. There is no vibrational, surface or interface energy.", "known_errors": ["The checks against measurements give mean differences, for r²SCAN+rVV10 unless another method is named. Our marks were set beforehand. A value's is in brackets, and changes between compositions or stresses have to be within 50% of their size, with 80% going the right way.", "The polar phase's lattice constants, against measured ones of HfO2 with Ce, Y or Zr and of ZrO2: 0.6% off on 16 values (mark 1%). This met our marks.", "The HSE06 gap, against a film of Hf0.5Zr0.5O2: 6% too high on 1 value (mark 10%). This met our marks.", "The tetragonal phase's energy over the monoclinic's at 0 K, against the heats of that change in hot HfO2 and ZrO2: 28% too high on 2 values (mark 30%); the change is 98% off. This missed our marks.", "Whether the dopants with which one lab found a high remanent polarisation (Y, La, Sr, Ba, Nd, Sm and Er) favour polar over monoclinic HfO2, at 6.25%, more than those with a low one (Al, Ga, In, Mg, Co and Ni): 42 of 42 pairs go the right way. This met our marks. The order within either group wasn't tested.", "Which way HfO2's phases move with more Y, Sr, Ba, Mg or Ce, against experiment: 5 of 6 go the right way. This met our marks. The wrong one is Mg's.", "Other dopants weren't checked, nor the effects of vacancies or strain.", "VASP's r²SCAN+rVV10 differs by 6% on 23 energies (of 36 meV per formula unit on average).", "In undoped crystals, on 33 energies (of 47 meV per formula unit on average), the differences from the RPA are 6% for r²SCAN+rVV10, 33% for r²SCAN, 13% for PBEsol, 35% for LDA and 50% for HSE06.", "A doped cell's stress-free phases are searched twice, the second time harder. So a lower form may remain.", "Another quasi-random arrangement of the dopants changed 84 energies between phases by 24% on average, and 28 meV per formula unit at most."], "doubts": ["Some of these results are doubtful; see the notes after them."], "energy_over_the_polar_phase_meV_per_formula_unit": {"monoclinic (P2₁/c)": {"r²SCAN+rVV10": -32.2, "r²SCAN": -47.0, "PBEsol": -46.2, "LDA": -35.3, "HSE06": -52.4, "methods_agree_on_the_sign": "yes"}, "antipolar orthorhombic (Pbca)": {"r²SCAN+rVV10": -24.9, "r²SCAN": -16.0, "PBEsol": -22.2, "LDA": -27.2, "HSE06": -25.8, "methods_agree_on_the_sign": "yes"}, "tetragonal (P4₂/nmc)": {"r²SCAN+rVV10": 16.1, "r²SCAN": 16.3, "PBEsol": 16.0, "LDA": 12.2, "HSE06": 5.1, "methods_agree_on_the_sign": "yes"}, "non-polar orthorhombic (Pbcn)": {"r²SCAN+rVV10": 18.9, "r²SCAN": -19.7, "PBEsol": 18.6, "HSE06": -48.5, "methods_agree_on_the_sign": "no among these, but there is no value in LDA"}, "best-oriented polar": {"r²SCAN+rVV10": -18.4, "r²SCAN": -16.1, "PBEsol": -18.2, "LDA": -20.7, "HSE06": -29.5, "methods_agree_on_the_sign": "yes"}}, "lowest_of_these": {"r²SCAN+rVV10": "monoclinic", "r²SCAN": "monoclinic", "PBEsol": "monoclinic", "LDA": "monoclinic", "HSE06": "monoclinic"}, "changes": {"from": "HfO2 with Al on 6.25% of the cation sites and compensating vacancies on 1.56% of the O sites, as a (001) film at 0% biaxial strain", "the monoclinic (P2₁/c) phase's energy over that of the polar phase in the film's named orientation, in meV per formula unit": {"r²SCAN+rVV10": -1.4, "r²SCAN": -3.2, "PBEsol": 0.3, "LDA": 1.9, "HSE06": -1.6, "methods_agree_on_the_sign": "too close to tell"}, "the antipolar orthorhombic (Pbca) phase's energy over that of the polar phase in the film's named orientation, in meV per formula unit": {"r²SCAN+rVV10": -23.0, "r²SCAN": -21.4, "PBEsol": -22.8, "LDA": -25.0, "HSE06": -35.6, "methods_agree_on_the_sign": "yes"}, "the tetragonal (P4₂/nmc) phase's energy over that of the polar phase in the film's named orientation, in meV per formula unit": {"r²SCAN+rVV10": -9.3, "r²SCAN": -8.0, "PBEsol": -9.7, "LDA": -11.7, "HSE06": -15.9, "methods_agree_on_the_sign": "yes", "note": "In the other case the tetragonal cell has lost many of its eighth bonds."}, "the non-polar orthorhombic (Pbcn) phase's energy over that of the polar phase in the film's named orientation, in meV per formula unit": {"r²SCAN+rVV10": -53.2, "r²SCAN": -56.2, "PBEsol": -49.1, "HSE06": -56.6, "methods_agree_on_the_sign": "yes among these, but there is no value in LDA", "note": "The other case's record lists a doubt on this."}, "the best-oriented polar phase's energy over that of the polar phase in the film's named orientation, in meV per formula unit": {"r²SCAN+rVV10": -18.4, "r²SCAN": -16.1, "PBEsol": -18.2, "LDA": -20.7, "HSE06": -29.5, "methods_agree_on_the_sign": "yes"}, "the polar phase's gap, in eV": {"r²SCAN+rVV10": 0.09, "r²SCAN": 0.07, "PBEsol": 0.06, "LDA": 0.09, "HSE06": 0.1, "methods_agree_on_the_sign": "yes"}, "the polar phase's last filled and first empty levels, in eV": {"HSE06": [0.1, 0.2]}}, "phases": {"polar orthorhombic (Pca2₁)": {"search": "PET-MAD relaxed 17 starts, of which 17 kept this phase, and r²SCAN+rVV10 refined 1.", "r²SCAN+rVV10": {"a_b_c_A": [5.118, 4.898, 5.094], "angles_deg": [90.4, 90.5, 90.0], "volume_per_cation_site_A3": 31.93, "by_element": {"Al": {"coordination": 5.3, "bond_A": 1.913, "bader_charge_e": 2.6}, "Hf": {"coordination": 6.7, "bond_A": 2.111, "bader_charge_e": 2.72}, "O": {"coordination": 3.4, "bond_A": 2.095, "bader_charge_e": -1.38}}, "mean_anion_shifts_from_fluorite_A": {"tetragonal_along_a": 0.331, "polar_along_c": 0.259, "antipolar_along_c": 0.264}, "mean_stress_in_the_plane_GPa": -9.6, "rms_shift_from_the_pure_phase_A": 0.14}, "r²SCAN": {"a_b_c_A": [5.139, 4.91, 5.106], "angles_deg": [90.5, 90.4, 90.0]}, "PBEsol": {"a_b_c_A": [5.114, 4.898, 5.095], "angles_deg": [90.5, 90.5, 90.0]}, "LDA": {"a_b_c_A": [5.063, 4.859, 5.054], "angles_deg": [90.5, 90.6, 90.0]}, "gap_eV": {"r²SCAN+rVV10": 4.35, "r²SCAN": 4.37, "PBEsol": 3.84, "LDA": 3.85, "HSE06": 5.5}, "lowest_sites_found": [{"what": "anion vacancy", "bonded_sites": ["Al", "Hf", "Hf"], "nearest_dopant_A": 2.1}]}, "monoclinic (P2₁/c)": {"search": "PET-MAD relaxed 20 starts, of which 20 kept this phase, and r²SCAN+rVV10 refined 4.", "r²SCAN+rVV10": {"a_b_c_A": [5.118, 4.898, 5.32], "angles_deg": [97.8, 90.2, 90.0], "volume_per_cation_site_A3": 33.03, "by_element": {"Al": {"coordination": 5.3, "bond_A": 1.924, "bader_charge_e": 2.59}, "Hf": {"coordination": 6.5, "bond_A": 2.103, "bader_charge_e": 2.71}, "O": {"coordination": 3.3, "bond_A": 2.091, "bader_charge_e": -1.37}}, "mean_stress_in_the_plane_GPa": -8.4}, "r²SCAN": {"a_b_c_A": [5.139, 4.91, 5.346], "angles_deg": [98.0, 90.4, 90.0]}, "PBEsol": {"a_b_c_A": [5.114, 4.898, 5.328], "angles_deg": [98.1, 90.2, 90.0]}, "LDA": {"a_b_c_A": [5.063, 4.859, 5.28], "angles_deg": [98.1, 90.2, 90.0]}, "gap_eV": {"r²SCAN+rVV10": 4.39, "r²SCAN": 4.57, "PBEsol": 3.92, "LDA": 3.86, "HSE06": 5.56}, "last_filled_and_first_empty_levels'_shifts_from_the_polar_phase_eV": {"HSE06": [-0.06, 0.01]}, "lowest_sites_found": [{"what": "anion vacancy", "bonded_sites": ["Al", "Hf", "Hf"], "nearest_dopant_A": 2.0}]}, "antipolar orthorhombic (Pbca)": {"search": "PET-MAD relaxed 19 starts, of which 19 kept this phase, and r²SCAN+rVV10 refined 1.", "r²SCAN+rVV10": {"a_b_c_A": [5.118, 4.898, 5.193], "angles_deg": [90.3, 90.2, 90.0], "volume_per_cation_site_A3": 32.54, "by_element": {"Al": {"coordination": 5.6, "bond_A": 1.962, "bader_charge_e": 2.6}, "Hf": {"coordination": 6.7, "bond_A": 2.127, "bader_charge_e": 2.72}, "O": {"coordination": 3.4, "bond_A": 2.114, "bader_charge_e": -1.38}}, "mean_stress_in_the_plane_GPa": 0.9}, "r²SCAN": {"a_b_c_A": [5.139, 4.91, 5.204], "angles_deg": [90.2, 90.3, 90.0]}, "PBEsol": {"a_b_c_A": [5.114, 4.898, 5.193], "angles_deg": [90.2, 90.3, 90.0]}, "LDA": {"a_b_c_A": [5.063, 4.859, 5.151], "angles_deg": [90.2, 90.2, 90.0]}, "gap_eV": {"r²SCAN+rVV10": 4.17, "r²SCAN": 4.25, "PBEsol": 3.72, "LDA": 3.69, "HSE06": 5.29}, "last_filled_and_first_empty_levels'_shifts_from_the_polar_phase_eV": {"HSE06": [-0.02, -0.22]}, "lowest_sites_found": [{"what": "anion vacancy", "bonded_sites": ["Al", "Hf", "Hf", "Hf"], "nearest_dopant_A": 2.2}]}, "tetragonal (P4₂/nmc)": {"search": "PET-MAD relaxed 18 starts, of which 18 kept this phase, and r²SCAN+rVV10 refined 1.", "r²SCAN+rVV10": {"a_b_c_A": [5.118, 4.898, 5.195], "angles_deg": [89.0, 89.2, 90.0], "volume_per_cation_site_A3": 32.55, "by_element": {"Al": {"coordination": 4.0, "bond_A": 1.783, "bader_charge_e": 2.58}, "Hf": {"coordination": 6.5, "bond_A": 2.119, "bader_charge_e": 2.73}, "O": {"coordination": 3.2, "bond_A": 2.091, "bader_charge_e": -1.38}}, "mean_stress_in_the_plane_GPa": -4.7, "rms_shift_from_the_pure_phase_A": 0.34, "share_of_Hf_and_Zr_with_eight_bonds_of_those_that_vacancies_allow": 0.38}, "r²SCAN": {"a_b_c_A": [5.139, 4.91, 5.211], "angles_deg": [89.0, 89.1, 90.0]}, "PBEsol": {"a_b_c_A": [5.114, 4.898, 5.191], "angles_deg": [89.1, 89.1, 90.0]}, "LDA": {"a_b_c_A": [5.063, 4.859, 5.14], "angles_deg": [89.2, 89.2, 90.0]}, "gap_eV": {"r²SCAN+rVV10": 4.67, "r²SCAN": 4.69, "PBEsol": 4.12, "LDA": 4.1, "HSE06": 5.84}, "last_filled_and_first_empty_levels'_shifts_from_the_polar_phase_eV": {"HSE06": [-0.13, 0.21]}, "lowest_sites_found": [{"what": "anion vacancy", "bonded_sites": ["Al", "Hf", "Hf", "Hf"], "nearest_dopant_A": 2.1}]}, "non-polar orthorhombic (Pbcn)": {"search": "PET-MAD relaxed 17 starts, of which 17 kept this phase, and r²SCAN+rVV10 refined 1.", "r²SCAN+rVV10": {"a_b_c_A": [5.118, 4.898, 5.662], "angles_deg": [89.5, 89.6, 90.0], "volume_per_cation_site_A3": 35.49, "by_element": {"Al": {"coordination": 5.4, "bond_A": 1.901, "bader_charge_e": 2.6}, "Hf": {"coordination": 5.7, "bond_A": 2.073, "bader_charge_e": 2.73}, "O": {"coordination": 2.9, "bond_A": 2.06, "bader_charge_e": -1.38}}, "mean_stress_in_the_plane_GPa": -1.9}, "r²SCAN": {"a_b_c_A": [5.139, 4.91, 5.697], "angles_deg": [89.5, 89.7, 90.0]}, "PBEsol": {"a_b_c_A": [5.114, 4.898, 5.671], "angles_deg": [89.5, 89.6, 90.0]}, "gap_eV": {"r²SCAN+rVV10": 4.35, "r²SCAN": 4.38, "PBEsol": 4.02, "HSE06": 5.57}, "last_filled_and_first_empty_levels'_shifts_from_the_polar_phase_eV": {"HSE06": [-0.38, -0.3]}, "lowest_sites_found": [{"what": "anion vacancy", "bonded_sites": ["Al", "Hf", "Hf"], "nearest_dopant_A": 2.0}]}, "best-oriented polar": {"search": "PET-MAD relaxed 18 starts, of which 18 kept this phase, and r²SCAN+rVV10 refined 1.", "r²SCAN+rVV10": {"a_b_c_A": [5.118, 4.898, 5.239], "angles_deg": [89.9, 90.2, 90.0], "volume_per_cation_site_A3": 32.84, "by_element": {"Al": {"coordination": 5.1, "bond_A": 1.909, "bader_charge_e": 2.59}, "Hf": {"coordination": 6.6, "bond_A": 2.122, "bader_charge_e": 2.73}, "O": {"coordination": 3.3, "bond_A": 2.107, "bader_charge_e": -1.38}}, "mean_stress_in_the_plane_GPa": -0.3}, "r²SCAN": {"a_b_c_A": [5.139, 4.91, 5.26], "angles_deg": [89.9, 90.1, 90.0]}, "PBEsol": {"a_b_c_A": [5.114, 4.898, 5.235], "angles_deg": [90.0, 90.3, 90.0]}, "LDA": {"a_b_c_A": [5.063, 4.859, 5.183], "angles_deg": [89.9, 90.4, 90.0]}, "gap_eV": {"r²SCAN+rVV10": 4.23, "r²SCAN": 4.28, "PBEsol": 3.76, "LDA": 3.74, "HSE06": 5.37}, "last_filled_and_first_empty_levels'_shifts_from_the_polar_phase_eV": {"HSE06": [-0.11, -0.23]}}}, "r²SCAN+rVV10_structure_of_the_polar_phase": {"cell_A": [[10.237, 0.0, 0.0], [0.0, 9.797, 0.0], [-0.088, -0.078, 10.188]], "fractional_positions": {"Al": "0.9978 0.0098 0.0061; 0.2171 0.4942 0.2694", "Hf": "0.0162 0.0079 0.5016; 0.9844 0.2389 0.2491; 0.9862 0.2344 0.7599; 0.0234 0.5090 0.0068; 0.0142 0.5063 0.5012; 0.9969 0.7459 0.2482; 0.9834 0.7445 0.7509; 0.2307 0.0110 0.2436; 0.2430 0.0097 0.7444; 0.2619 0.2466 0.0098; 0.2664 0.2403 0.4992; 0.2317 0.5109 0.7465; 0.2714 0.7295 0.0143; 0.2640 0.7324 0.4874; 0.5113 0.0131 0.9966; 0.5161 0.0085 0.4960; 0.4807 0.2494 0.2498; 0.4828 0.2463 0.7508; 0.5242 0.5114 0.9952; 0.5152 0.5101 0.4937; 0.4885 0.7395 0.2484; 0.4784 0.7403 0.7427; 0.7327 0.0113 0.2456; 0.7320 0.0100 0.7495; 0.7663 0.2401 0.9994; 0.7670 0.2397 0.5008; 0.7398 0.5101 0.2490; 0.7352 0.5119 0.7476; 0.7742 0.7471 0.9996; 0.7669 0.7401 0.4968", "O": "0.1282 0.1498 0.1297; 0.1180 0.1421 0.3787; 0.1354 0.1474 0.6316; 0.1125 0.0953 0.8893; 0.0673 0.4105 0.1886; 0.1846 0.4089 0.4323; 0.0630 0.4094 0.6842; 0.1824 0.4067 0.9208; 0.1505 0.6278 0.1372; 0.1166 0.6345 0.3736; 0.1299 0.6471 0.6245; 0.1233 0.6592 0.8825; 0.0825 0.8976 0.1322; 0.1734 0.8982 0.4072; 0.0725 0.9090 0.6783; 0.3796 0.1092 0.1252; 0.3670 0.0996 0.3736; 0.3827 0.1033 0.6250; 0.3603 0.1172 0.8748; 0.3124 0.3547 0.1871; 0.4371 0.3330 0.4356; 0.3159 0.3413 0.6792; 0.4358 0.3409 0.9359; 0.4014 0.6187 0.1104; 0.3615 0.5934 0.3577; 0.3788 0.6016 0.6169; 0.3713 0.6045 0.8701; 0.3237 0.8447 0.1780; 0.4330 0.8330 0.4287; 0.3140 0.8391 0.6645; 0.3903 0.8644 0.9101; 0.6290 0.1491 0.1225; 0.6182 0.1475 0.3724; 0.6308 0.1473 0.6241; 0.6136 0.1467 0.8744; 0.5684 0.4155 0.1808; 0.6867 0.4125 0.4325; 0.5656 0.4157 0.6810; 0.6919 0.4138 0.9278; 0.6456 0.6472 0.1236; 0.6199 0.6448 0.3726; 0.6286 0.6495 0.6211; 0.6194 0.6539 0.8721; 0.5677 0.9094 0.1709; 0.6819 0.9097 0.4253; 0.5631 0.9121 0.6789; 0.6739 0.9092 0.9285; 0.8847 0.0963 0.1192; 0.8683 0.0999 0.3744; 0.8836 0.1017 0.6263; 0.8614 0.1068 0.8750; 0.8164 0.3354 0.1812; 0.9345 0.3345 0.4326; 0.8183 0.3357 0.6866; 0.9429 0.3334 0.9401; 0.8932 0.6090 0.1265; 0.8711 0.6040 0.3746; 0.8796 0.6032 0.6252; 0.8737 0.6060 0.8772; 0.8248 0.8419 0.1823; 0.9349 0.8383 0.4286; 0.8162 0.8400 0.6773; 0.9367 0.8562 0.9246"}}, "notes_on_the_results": {"doubts": ["The cell that is listed as tetragonal is so only on average. It has distorted with the cell's own period, and only 38% of the Hf and Zr that could have eight bonds keep them. An undistorted tetragonal phase would lie higher.", "In LDA, the Pbcn phase relaxed to a structure nearer to the monoclinic phase. It ended 0.19 Å rms from the pure monoclinic phase, with 0 atoms over 0.7 Å from its sites, and 29% of the way to the Pbcn phase."]}, "run_times": ["one phase's search with PET-MAD, and its r²SCAN+rVV10 relaxations in our DFT code, 10 runs (95 atoms): 638 to 3,244 s each on 4 vCPUs (AMD EPYC).", "tighter r²SCAN+rVV10 relaxations of the phases in our DFT code, 7 runs (95 atoms): 53 to 281 s each on 8 vCPUs (AMD EPYC, Intel Xeon).", "one phase's r²SCAN+rVV10 relaxations in our DFT code as a clamped film, with starts and steps from PET-MAD, 6 runs (95 atoms): 139 to 370 s each on 8 vCPUs (AMD EPYC, Intel Xeon).", "r²SCAN+rVV10 single points in our DFT code, with a search for lower electronic states and Bader charges (95 atoms): 3,087 s on 8 vCPUs (Intel Xeon).", "the phases, bands and saddle relaxed again in r²SCAN, in our DFT code, with steps from PET-MAD (95 atoms): 3,424 s on 8 vCPUs (AMD EPYC).", "tighter r²SCAN relaxations of the phases in our DFT code (95 atoms): 357 s on 8 vCPUs (AMD EPYC).", "r²SCAN single points in our DFT code, with a search for lower electronic states (95 atoms): 2,262 s on 8 vCPUs (Intel Xeon).", "the phases, bands and saddle relaxed again in PBEsol, in our DFT code, with steps from PET-MAD (95 atoms): 1,384 s on 8 vCPUs (AMD EPYC).", "tighter PBEsol relaxations of the phases in our DFT code (95 atoms): 460 s on 8 vCPUs (Intel Xeon).", "PBEsol single points in our DFT code, with a search for lower electronic states (95 atoms): 155 s on 8 vCPUs (AMD EPYC).", "the phases, bands and saddle relaxed again in LDA, in our DFT code, with steps from PET-MAD (95 atoms): 1,592 s on 8 vCPUs (Intel Xeon).", "tighter LDA relaxations of the phases in our DFT code (95 atoms): 211 s on 8 vCPUs (AMD EPYC).", "LDA single points in our DFT code, with a search for lower electronic states (95 atoms): 257 s on 8 vCPUs (Intel Xeon).", "HSE06 single points in our DFT code, with a search for lower electronic states (95 atoms): 4,515 s on 16 vCPUs (Intel Xeon)."]}